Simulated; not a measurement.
{"formula": "BaSrCa2Te4", "space_group": "P2/m", "property": "effective masses", "method": {"name": "r²SCAN+rVV10 without spin–orbit coupling or phonons, as the bare bands' conductivity masses, averaged over each edge's carriers at 300 K", "program": "The DFT code and BoltzTraP2 26.3.1", "known_error": "In our tests against HSE06 with spin–orbit coupling, r²SCAN's mean masses were 8% off for the electrons of 12 semiconductors and 13% off for the holes of nine, which were mostly too light."}, "notes": ["A carrier's mass is the harmonic mean over directions.", "The distance to the next band is the least at one k-point, among the states within 0.1 eV of the edge.", "Spin–orbit coupling on its heavy atoms can change the masses markedly.", "Coordinates of k are in the reciprocal axes of the conventional cell.", "The remaining notes are on the crystal's structure and ground state.", "The gap in r²SCAN+rVV10 is typically 20 to 30% too narrow, by our tests.", "With spin–orbit coupling a gap in r²SCAN+rVV10 is usually too narrow, so it needn't be nearer the real one than the gap without."], "values": {"electron_mass_mₑ": 0.4, "electron_masses_by_direction_mₑ": {"at 13° from [10−1]": 0.38, "at 13° from [101]": 0.4, "along b": 0.41}, "electron_density_of_states_mass_mₑ": 0.67, "effective_density_of_conduction_states_at_300_K_per_cm3": 1.4e+19, "conduction_bottom_at": "zone-boundary point k = (0.5, 0.5, −0.5)", "distance_to_the_next_conduction_band_eV": 0.04, "hole_mass_mₑ": 0.62, "hole_masses_by_direction_mₑ": {"at 16° from the normal to the ab plane": 0.52, "along b": 0.66, "at 16° from a": 0.7}, "hole_density_of_states_mass_mₑ": 0.7, "effective_density_of_valence_states_at_300_K_per_cm3": 1.5e+19, "valence_top_at": "Γ", "distance_to_the_next_valence_band_eV": 0.01}, "structure": {"cell": {"a": 8.077, "b": 4.66, "c": 8.091, "beta": 109.4}, "sites": [["Ba", "1a", 0, 0, 0], ["Sr", "1e", 0.5, 0.5, 0], ["Ca", "1f", 0, 0.5, 0.5], ["Ca", "1g", 0.5, 0, 0.5], ["Te", "2m", 0.2503, 0, 0.7331], ["Te", "2n", 0.2632, 0.5, 0.2716]], "relaxed_in": "r²SCAN+rVV10", "starting_structure": "a calculated one from the Alexandria database"}, "ground_state": {"method": "r²SCAN+rVV10", "program": "dft", "energy_above_hull_meV_per_atom": 22, "magnetic_order": "none"}, "run_times": {"this_property": ["r²SCAN+rVV10 single point with band energies, 6 runs (8 atoms, 32 k-points): from 7 s (bands at 63 k-points) to 21 s (bands at 320 k-points) on 16 vCPUs (AMD EPYC), summing to 76 s.", "BoltzTraP2, band interpolation and Boltzmann transport (8 atoms, 5 bands, 650 irreducible k-points): 26 s on 4 vCPUs (AMD EPYC).", "Together these used 22 vCPU-minutes."]}}